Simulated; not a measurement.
{"material": "amorphous Ti₀.₆Si₀.₄O₁.₇₁N₀.₁₉ on 4H-SiC", "family": "amorphous insulators on GaN and silicon carbide", "design": {"channel": "4H-SiC", "host": "Ti", "guest": "Si", "share": 0.4, "nitrogen": 0.1}, "what": "one cell of amorphous Ti₀.₆Si₀.₄O₁.₇₁N₀.₁₉", "formula": "Ti23N8O64Si15", "method": "Quenched from the melt with the learned potential PET-MAD, which also gave the vibrations, and relaxed with its cell in r²SCAN (our DFT code). The gap with vibrations is from one snapshot, so its difference from the gap at rest is noisy. A gap is at Γ. It passes over one filled level for every 20 anions, and up to as many empty ones that are spread over fewer than ten atoms. The optical permittivity is from r²SCAN in VASP.", "check_against_measurements": {"summary": "Barriers for holes were compared with 18 photoemission values from three groups, mostly of simple oxides on GaN. A change of insulator within one group's values was 0.63 eV off, against 1.03 eV for predicting no change, but among the metal oxides alone it was hardly better than predicting no change. Barriers for electrons failed the same check (1.6 eV off, no better than no change), and oxynitrides, the interface's own dipole and the other properties are unchecked.", "properties": {"barrier for holes": {"bar": "missed, with an error in a change of 0.63 eV, where 0.5 was allowed and predicting no change gives 1.03", "least_change_taken_as_resolved": "0.65 eV"}}, "failed": {"barrier for electrons": "an error in a change of 1.63 eV, against a bar of 0.50 and 1.60 for predicting no change"}}, "known_limit": "Against 12 measured cases on GaN and SiC, ten of this method's conduction edges were within about 0.8 eV, as often high as low. MgO's was about 3 eV too low, and that of an oxide of Al and Ti 1.5 eV too high. So a change in the barrier for electrons between insulators was no better than predicting none.", "caveats": ["By our own rule, a cell is partly crystallised if its cations' strongest Bragg peak is over half a perfect crystal's. Glassy ones have 0.15 to 0.4 of it, and some lie between.", "The hybrid's gaps of these glasses can miss those of real films by about 2 eV either way. Silica's is 9.9 eV against a measured 8.9 (Afanas'ev and Stesmans, 2000), and MgO's barriers on GaN are 2.3 eV for holes and 0.1 for electrons, against a measured 1.2 and 2.8 (Supardan and colleagues, 2019)."], "quench_ps": 13.8, "partly_crystallised": false, "density_g_cm3": 2.487, "optical_permittivity_zz": 3.176, "gap_ev": {"r2scan": 3.278, "hse06": 4.339, "dielectric_dependent_pbe0": 5.704, "dielectric_dependent_pbe0_with_vibrations": 5.593}, "cations": {"Si": {"anions_around": 4.0, "median_bond_angstrom": 1.627}, "Ti": {"anions_around": 4.913, "median_bond_angstrom": 1.889}}, "largest_force_left_ev_angstrom": 0.072, "structure_from_learned_potential": {"lattice_angstrom": [[12.117, 0.0, 0.0], [0.0, 12.117, 0.0], [0.0, 0.0, 12.117]], "sites_fractional": [["Si", 0.6177, 0.0148, 0.9789], ["O", 0.3392, 0.9182, 0.5288], ["O", 0.5203, 0.0135, 0.6746], ["Ti", 0.5675, 0.7668, 0.4028], ["O", 0.4889, 0.7549, 0.7245], ["Ti", 0.1415, 0.3785, 0.4573], ["O", 0.6124, 0.5717, 0.5959], ["O", 0.036, 0.4616, 0.2008], ["O", 0.6398, 0.6231, 0.3858], ["O", 0.0983, 0.2266, 0.0878], ["O", 0.7458, 0.7064, 0.0546], ["O", 0.2235, 0.1136, 0.4479], ["O", 0.6043, 0.8812, 0.9659], ["Ti", 0.2626, 0.5037, 0.8798], ["O", 0.3111, 0.4755, 0.0203], ["Ti", 0.364, 0.8034, 0.2073], ["O", 0.1445, 0.8398, 0.0176], ["Ti", 0.6997, 0.9768, 0.3541], ["O", 0.6044, 0.0795, 0.8625], ["O", 0.8106, 0.9642, 0.4783], ["Ti", 0.1709, 0.1667, 0.5741], ["O", 0.2504, 0.1611, 0.7124], ["O", 0.7397, 0.0517, 0.0202], ["Ti", 0.6252, 0.7289, 0.9703], ["O", 0.0103, 0.8145, 0.8184], ["Ti", 0.3524, 0.1835, 0.3962], ["N", 0.713, 0.8182, 0.3704], ["Si", 0.8644, 0.7571, 0.0914], ["O", 0.3169, 0.8494, 0.8839], ["Ti", 0.0582, 0.3137, 0.2073], ["O", 0.9916, 0.4472, 0.416], ["N", 0.0586, 0.2799, 0.5339], ["O", 0.3994, 0.0745, 0.291], ["Ti", 0.4, 0.0598, 0.1463], ["Ti", 0.4093, 0.5606, 0.0976], ["O", 0.3263, 0.6686, 0.161], ["Si", 0.9783, 0.5274, 0.3034], ["Si", 0.2474, 0.9134, 0.9785], ["O", 0.9422, 0.6125, 0.8021], ["O", 0.2852, 0.8406, 0.3264], ["O", 0.7533, 0.1235, 0.3311], ["O", 0.3779, 0.5973, 0.85], ["Si", 0.1994, 0.169, 0.0237], ["N", 0.0471, 0.651, 0.6172], ["O", 0.1309, 0.4602, 0.7971], ["Ti", 0.6245, 0.6941, 0.6867], ["Si", 0.4597, 0.4234, 0.3294], ["O", 0.4971, 0.2261, 0.7264], ["O", 0.8473, 0.2414, 0.5277], ["O", 0.9573, 0.1097, 0.3931], ["Si", 0.8076, 0.9882, 0.1159], ["Si", 0.3123, 0.8088, 0.4543], ["O", 0.4235, 0.7359, 0.4611], ["Si", 0.5075, 0.1021, 0.7751], ["O", 0.9204, 0.4281, 0.6577], ["N", 0.2803, 0.3103, 0.524], ["Si", 0.2697, 0.1271, 0.8424], ["O", 0.9241, 0.2649, 0.256], ["N", 0.2068, 0.5131, 0.5438], ["O", 0.4997, 0.7976, 0.2603], ["O", 0.6246, 0.7917, 0.5566], ["Ti", 0.0234, 0.5198, 0.7207], ["Ti", 0.7802, 0.8134, 0.5269], ["O", 0.5147, 0.6456, 0.0323], ["O", 0.1577, 0.3128, 0.3179], ["O", 0.566, 0.4279, 0.4117], ["O", 0.9454, 0.846, 0.5886], ["O", 0.7603, 0.4603, 0.489], ["Ti", 0.0172, 0.7314, 0.4562], ["Si", 0.8761, 0.1438, 0.2862], ["N", 0.8649, 0.6985, 0.4575], ["O", 0.8493, 0.5436, 0.2816], ["O", 0.6524, 0.6726, 0.8366], ["O", 0.2373, 0.2383, 0.9144], ["O", 0.871, 0.8869, 0.0569], ["Ti", 0.7902, 0.6811, 0.3259], ["O", 0.3646, 0.4899, 0.3985], ["Si", 0.964, 0.1782, 0.5144], ["Si", 0.6406, 0.5183, 0.4758], ["O", 0.7155, 0.9502, 0.2059], ["Si", 0.1857, 0.6436, 0.5889], ["N", 0.2045, 0.0454, 0.9437], ["Ti", 0.8847, 0.39, 0.5225], ["O", 0.7827, 0.7468, 0.6768], ["O", 0.4722, 0.4806, 0.2101], ["O", 0.4285, 0.4387, 0.6093], ["O", 0.8973, 0.0659, 0.1792], ["Ti", 0.3597, 0.7311, 0.7916], ["O", 0.1998, 0.7403, 0.4916], ["O", 0.1722, 0.6353, 0.9076], ["Ti", 0.9691, 0.9638, 0.4949], ["O", 0.4184, 0.2972, 0.3206], ["O", 0.0375, 0.8729, 0.4008], ["O", 0.3003, 0.1623, 0.1119], ["N", 0.0332, 0.0771, 0.5852], ["Ti", 0.0694, 0.7337, 0.9383], ["O", 0.5271, 0.0596, 0.0693], ["O", 0.3319, 0.385, 0.7947], ["Si", 0.3299, 0.4496, 0.5215], ["O", 0.3945, 0.0806, 0.8452], ["O", 0.8709, 0.7548, 0.2237], ["Ti", 0.469, 0.9961, 0.5362], ["O", 0.0477, 0.6358, 0.3423], ["O", 0.3305, 0.9227, 0.096], ["O", 0.2643, 0.6918, 0.6836], ["Ti", 0.9395, 0.7394, 0.7145], ["O", 0.9637, 0.69, 0.0346], ["O", 0.4431, 0.1393, 0.5049], ["Ti", 0.3798, 0.3128, 0.6832], ["O", 0.561, 0.9565, 0.4216]]}, "structure_after_r2scan": {"lattice_angstrom": [[12.166, 0.052, -0.025], [0.052, 12.251, -0.48], [-0.025, -0.48, 11.928]], "sites_fractional": [["Si", 0.6146, 0.0042, 0.9837], ["O", 0.3334, 0.924, 0.5287], ["O", 0.5181, 0.0118, 0.6688], ["Ti", 0.5707, 0.7666, 0.4019], ["O", 0.4959, 0.7549, 0.7299], ["Ti", 0.1376, 0.3753, 0.4584], ["O", 0.6131, 0.5756, 0.5899], ["O", 0.0323, 0.4441, 0.1955], ["O", 0.6441, 0.6239, 0.3789], ["O", 0.0866, 0.2093, 0.0881], ["O", 0.7509, 0.6971, 0.0563], ["O", 0.2185, 0.1141, 0.451], ["O", 0.6036, 0.8709, 0.9724], ["Ti", 0.2662, 0.5013, 0.8628], ["O", 0.3179, 0.4839, 0.0045], ["Ti", 0.3682, 0.8076, 0.2006], ["O", 0.1472, 0.838, 0.0105], ["Ti", 0.6982, 0.975, 0.3597], ["O", 0.604, 0.0613, 0.8659], ["O", 0.8068, 0.9683, 0.484], ["Ti", 0.1668, 0.1747, 0.5792], ["O", 0.2507, 0.1458, 0.709], ["O", 0.7363, 0.0417, 0.0267], ["Ti", 0.6285, 0.7202, 0.9736], ["O", 0.0145, 0.828, 0.8216], ["Ti", 0.3437, 0.1897, 0.4038], ["N", 0.7137, 0.8178, 0.3702], ["Si", 0.8704, 0.7509, 0.0888], ["O", 0.3305, 0.8433, 0.8911], ["Ti", 0.0462, 0.2994, 0.2107], ["O", 0.993, 0.4493, 0.4126], ["N", 0.053, 0.2871, 0.5328], ["O", 0.3965, 0.0739, 0.3005], ["Ti", 0.3957, 0.0649, 0.1514], ["Ti", 0.4101, 0.5616, 0.0973], ["O", 0.3231, 0.6744, 0.1503], ["Si", 0.9783, 0.5219, 0.2989], ["Si", 0.2492, 0.9107, 0.9782], ["O", 0.9735, 0.6289, 0.7992], ["O", 0.289, 0.8435, 0.323], ["O", 0.746, 0.1208, 0.3394], ["O", 0.3782, 0.5812, 0.8119], ["Si", 0.1955, 0.1612, 0.0247], ["N", 0.0533, 0.6739, 0.6058], ["O", 0.1288, 0.4522, 0.7924], ["Ti", 0.6315, 0.6982, 0.6862], ["Si", 0.4437, 0.4248, 0.3341], ["O", 0.5078, 0.2203, 0.7409], ["O", 0.8441, 0.2556, 0.5374], ["O", 0.9499, 0.1089, 0.4013], ["Si", 0.8044, 0.9787, 0.1186], ["Si", 0.3152, 0.8104, 0.4497], ["O", 0.4282, 0.7422, 0.4577], ["Si", 0.5103, 0.0972, 0.7807], ["O", 0.9269, 0.4609, 0.6461], ["N", 0.2719, 0.3116, 0.5307], ["Si", 0.2698, 0.1206, 0.8409], ["O", 0.9137, 0.2596, 0.2693], ["N", 0.2032, 0.5186, 0.5738], ["O", 0.5019, 0.7929, 0.2562], ["O", 0.6298, 0.7916, 0.5585], ["Ti", 0.0495, 0.5305, 0.705], ["Ti", 0.7817, 0.8199, 0.5321], ["O", 0.5167, 0.6377, 0.0288], ["O", 0.1525, 0.3013, 0.3183], ["O", 0.5587, 0.4351, 0.4035], ["O", 0.9348, 0.8646, 0.6029], ["O", 0.7599, 0.463, 0.473], ["Ti", 0.021, 0.7341, 0.4523], ["Si", 0.8682, 0.1401, 0.2956], ["N", 0.8687, 0.7055, 0.4561], ["O", 0.851, 0.5422, 0.2751], ["O", 0.6602, 0.6672, 0.8352], ["O", 0.2315, 0.231, 0.9197], ["O", 0.8689, 0.8768, 0.0546], ["Ti", 0.7952, 0.6837, 0.3196], ["O", 0.3513, 0.4871, 0.4174], ["Si", 0.9571, 0.1869, 0.523], ["Si", 0.6414, 0.523, 0.4641], ["O", 0.7145, 0.9415, 0.2081], ["Si", 0.1915, 0.6588, 0.5837], ["N", 0.209, 0.0382, 0.9391], ["Ti", 0.8833, 0.3995, 0.5162], ["O", 0.7874, 0.7488, 0.6793], ["O", 0.4488, 0.4804, 0.2163], ["O", 0.4338, 0.4258, 0.6128], ["O", 0.8936, 0.0576, 0.1859], ["Ti", 0.3661, 0.7252, 0.7896], ["O", 0.2101, 0.7316, 0.4746], ["O", 0.1852, 0.641, 0.8829], ["Ti", 0.9648, 0.9704, 0.5075], ["O", 0.4074, 0.2975, 0.3257], ["O", 0.0438, 0.8772, 0.4165], ["O", 0.293, 0.1631, 0.1192], ["N", 0.0261, 0.0937, 0.5956], ["Ti", 0.0706, 0.7299, 0.9241], ["O", 0.523, 0.0565, 0.0738], ["O", 0.3267, 0.3654, 0.7855], ["Si", 0.3236, 0.4477, 0.5417], ["O", 0.3961, 0.081, 0.8466], ["O", 0.8812, 0.7533, 0.2237], ["Ti", 0.4583, 0.0067, 0.5322], ["O", 0.0503, 0.6297, 0.3369], ["O", 0.3282, 0.9284, 0.1002], ["O", 0.2695, 0.7227, 0.6748], ["Ti", 0.9454, 0.7502, 0.7128], ["O", 0.9719, 0.6873, 0.0266], ["O", 0.4314, 0.1545, 0.5213], ["Ti", 0.3949, 0.2978, 0.6758], ["O", 0.5584, 0.9575, 0.4256]]}, "run_times": ["r²SCAN and HSE06 on the channel's crystal in our DFT code (8 atoms): 8 s on 16 vCPUs (Intel Xeon).", "melt, quench and vibrations of the glass with PET-MAD, 6 runs (110 atoms): 905 to 2,408 s each on 4 vCPUs (AMD EPYC, Intel Xeon).", "r²SCAN relaxation of the glass in our DFT code, 6 runs (110 atoms): 207 to 624 s each on 16 vCPUs (AMD EPYC, Intel Xeon).", "levels of the glass in our DFT code, once with HSE06 and twice with dielectric-dependent PBE0, 6 runs (110 atoms): 294 to 1,551 s each on 16 vCPUs (AMD EPYC, Intel Xeon).", "melt and quench of the insulator on the channel with PET-MAD, 10 runs (281 atoms): 583 to 1,686 s each on 16 vCPUs (AMD EPYC, Intel Xeon).", "r²SCAN relaxation of the stack in our DFT code, 10 runs (377 atoms): 145 to 398 s each on 16 vCPUs (AMD EPYC, Intel Xeon)."]}